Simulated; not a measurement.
{"formula": "Ag5SbSe4", "space_group": "Cmc2_1", "property": "electric field gradients and quadrupole couplings", "method": {"name": "r²SCAN", "program": "dft", "known_error": "In our tests on 74 crystals, 83 quadrupole couplings of various elements lay typically 10% from the measured ones, and within 25% four times in five, though small ones can be far off."}, "notes": ["The gradients are for atoms at rest. Vzz is the tensor's principal value of largest size. A coupling is the size of eQVzz/h, for the isotope's tabulated quadrupole moment Q (Stone, IAEA, INDC(NDS)-0833, 2021). A site's number counts its element's sites in the structure's order.", "Spin–orbit coupling is left out, which can move the gradients at and beside Sb. In our tests it moved some heavy elements' by next to nothing, and Bi's in Bi₂Se₃ by over half.", "The remaining notes are on the crystal's structure and ground state.", "r²SCAN puts Cu's and Ag's filled d levels too high, so such a compound's gap is typically 0.6 to 1.1 eV too narrow, and can close."], "caution": "Some of these results are doubtful; see the notes after them.", "values": {"sites": {"Ag1": {"Vzz_1e21_V_per_m2": 13.5, "asymmetry": 0.33}, "Ag2": {"Vzz_1e21_V_per_m2": 8.86, "asymmetry": 1.0}, "Ag3": {"Vzz_1e21_V_per_m2": -7.02, "asymmetry": 0.87}, "Sb": {"Vzz_1e21_V_per_m2": -23.0, "asymmetry": 0.2, "Vzz_axis": "at 55° to its shortest bond (to Se)", "isotope": "121Sb", "quadrupole_coupling_size_MHz": 302, "highest_NQR_line_MHz": 89.7}, "Se1": {"Vzz_1e21_V_per_m2": -9.35, "asymmetry": 0.61}, "Se2": {"Vzz_1e21_V_per_m2": 17.0, "asymmetry": 0.12}, "Se3": {"Vzz_1e21_V_per_m2": 22.4, "asymmetry": 0.23}}}, "structure": {"cell": {"a": 8.112, "b": 12.874, "c": 9.038}, "sites": [["Ag", "4a", 0, 0.1433, 0], ["Ag", "8b", 0.1787, 0.3853, 0.1706], ["Ag", "8b", 0.1856, 0.0508, 0.3686], ["Sb", "4a", 0, 0.3167, 0.5701], ["Se", "4a", 0, 0.0262, 0.6537], ["Se", "4a", 0, 0.4909, 0.9751], ["Se", "8b", 0.236, 0.2599, 0.3955]], "relaxed_in": "r²SCAN", "starting_structure": "a calculated one from the Open Quantum Materials Database"}, "ground_state": {"method": "r²SCAN", "program": "dft", "energy_above_hull_meV_per_atom": 0, "magnetic_order": "none"}, "notes_on_the_results": {"notes": ["By Löwdin's projections, Sb's p orbital along the axis of Vzz holds 1.05 electrons, and the two across it 0.79 each on average. These counts move charge from anions to cations, so they compare only between sites with like neighbours, and to about 0.03 electron. In our tests such counts followed large changes of a gradient, but not always those of about 10%.", "Where the asymmetry is near 1, Vzz's sign and axis say little."]}, "run_times": {"this_property": ["r²SCAN single point with electric field gradients (20 atoms, 96 k-points): 77 s on 4 vCPUs (AMD EPYC).", "r²SCAN single point (20 atoms, 96 k-points): 2.1 min on 4 vCPUs (AMD EPYC).", "Together these used 13 vCPU-minutes."]}}